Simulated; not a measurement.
{"formula": "RbLaPuCl6", "space_group": "P-31c", "property": "refractive index and optical absorption", "method": {"name": "r²SCAN+rVV10 by independent particles, moved to HSE06's gap, without excitons, local fields, phonons or spin–orbit coupling", "program": "dft", "known_error": "We have no test on magnets, and in our tests on 54 other crystals with direct gaps over 1.2 eV, it missed the refractive index measured below the gap by 3% on average."}, "notes": ["Spin–orbit coupling, which is left out, splits a partly filled f shell, and may change the gap and this spectrum markedly.", "The onsets share the error of HSE06's gap. We have no test on such magnets, and in our tests on four magnetic dioxides of actinides HSE06 missed the measured gap by 0.3 eV on average.", "The remaining notes are on the crystal's structure and ground state.", "A partly filled 5f shell has several states in r²SCAN, and a calculation can end in one that is up to 0.1 eV per atom above the lowest, with another gap and another ranking of the magnetic orders.", "r²SCAN puts the filled 5f levels of plutonium too high and the empty ones too low, so the real gap may be much wider than r²SCAN's, as it was by 1.5 to 2 eV in our tests of three dioxides.", "The ground state's two gaps alone don't show whether spin–orbit coupling has inverted the bands.", "With spin–orbit coupling a gap in r²SCAN+rVV10 is usually too narrow, unless the bands are inverted, so it needn't be nearer the real one than the gap without.", "r²SCAN+rVV10 can choose the wrong magnetic order, or give one to a crystal that really has none."], "caution": "The crystal's structure or ground state is in some doubt; see the notes after the results.", "structure": {"cell": {"a": 7.439, "c": 13.037}, "sites": [["Rb", "2b", 0, 0, 0], ["La", "2c", "1/3", "2/3", 0.25], ["Pu", "2d", "2/3", "1/3", 0.25], ["Cl", "12i", 0.0023, 0.3712, 0.131]], "relaxed_in": "r²SCAN+rVV10", "starting_structure": "a calculated one from the Alexandria database"}, "values": {"refractive_index_at_long_wavelengths": 1.85, "electronic_permittivity": 3.41, "refractive_index_at_589_nm": 2.27, "refractive_index_at_589_nm_by_polarisation": {"across c": 2.51, "along c": 1.71}, "birefringence_at_long_wavelengths": 0.231, "birefringence_at_589_nm": 0.796, "abbe_number": null, "onset_of_direct_absorption_at_1_per_μm_eV": 1.68, "onset_above_band_gap_eV": 0.0, "onset_of_direct_absorption_at_10_per_μm_eV": 1.73, "direct_absorption_at_589_nm_per_μm": 5.9, "efficiency_of_an_ideal_solar_cell_0.5_μm_thick_by_direct_absorption_percent": 27.8}, "ground_state": {"method": "r²SCAN+rVV10", "program": "dft", "energy_above_hull_meV_per_atom": 101, "magnetic_order": "ferromagnetic", "kind_of_order_is_decided_in_this_method": false}, "notes_on_the_results": {"notes": ["Every transition is moved up by 1.10 eV, which makes the least direct gap 1.68 eV, as in HSE06. That is also its band gap, to within 0.02 eV.", "The transition across r²SCAN+rVV10's least direct gap, at M, is forbidden or nearly so: its Kane energy 2|p|²/m is under 0.01 eV. No transition at that point up to 3.0 eV higher has a mean Kane energy of 1 eV. But absorption is strong just above that gap, so the transition across the least direct gap doesn't describe the edge.", "The polarisations' onsets lie close together: their spread, from where one reaches 1 per μm to where all do, is 0.01 eV.", "Up to 9 eV, the mean ε₂, smoothed by 0.1 eV, has peaks of 2.1 at 1.8 eV, 2.9 at 2.3 eV, 0.92 at 2.8 eV and 3.6 at 7.7 eV.", "Light of 589 nm lies above the direct gap, so the index there is the real part of a complex one, which we haven't tested and which can change fast with the wavelength. The mean index doesn't rise from 656 nm to 486, where it is 1.62 and 1.10, so it has no Abbe number.", "Sunlight (AM1.5G) offers 23.3 mA/cm² above the band gap of 1.67 eV, of which a film 500 nm thick on a mirror, with no reflection at its front, absorbs 22.0. With only the radiative loss of a perfect absorber with that gap, a film's efficiency would be 27.8%. That is as uncertain as the absorption near the edge.", "The shift exceeds the gap that it corrects, so the strength of the absorption near the edge is uncertain. Where that absorption is strong, the index is uncertain too, even at long wavelengths. In a magnet one shift for all transitions is crude, and those within an ion's own shell, which colour many such crystals, are missing. With Pu, spin–orbit coupling could lower the edge by anything from almost nothing to about 1.2 eV, and no value from this spectrum is corrected for that. If p, d or f levels of Pu form a band edge, spin–orbit coupling mixes them, which can brighten a weak or forbidden transition, though not one that parity forbids. r²SCAN+rVV10 misplaces the f levels of La and Pu, so the transitions from or to them are unreliable.", "The remaining notes are on the crystal's structure and ground state.", "The ground state's moments on plutonium are the spins alone, without the orbital moments that spin–orbit coupling brings. The real moments on plutonium, and their order, may be quite different, or they may vanish.", "The magnetic order is undecided, since the lowest states are too close to rank with confidence. The spins lie 7.4 Å or more apart and hardly couple, so they would be paramagnetic at all but the lowest temperatures."]}, "run_times": {"this_property": ["HSE06 single point with band energies (18 atoms, 18 k-points, bands at 3 k-points, spin-polarised): 4.0 min on 16 vCPUs (AMD EPYC).", "HSE06 single point with band energies (18 atoms, 18 k-points, bands at 3 k-points, spin-polarised): 2.6 min on 32 vCPUs (AMD EPYC).", "PBEsol+U single point, 2 runs (18 atoms, 2×2×2 k-mesh, spin-polarised): 8 s each on 4 vCPUs (AMD EPYC).", "PBEsol+U search for the lowest filling of the orbitals (18 atoms, 2×2×2 k-mesh, spin-polarised, light settings): 9 s on 4 vCPUs (AMD EPYC).", "r²SCAN+rVV10 single point with independent-particle optics, 2 runs (18 atoms, 75 k-points, spin-polarised): 35 s (1 k-point for the optics, 79 empty bands) and 20 min (155 empty bands, k·p interpolation between the k-points) on 16 vCPUs.", "Together these used 7.8 vCPU-hours."]}}